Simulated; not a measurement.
{"formula": "Rb2OsOCl5", "space_group": "I4mm", "property": "band gap", "method": {"name": "HSE06, without phonons or spin–orbit coupling", "program": "dft", "known_error": "In our one test on a magnet of a 4d or 5d metal HSE06's gap was about 2 eV wider than the measured one, and in 44 magnetic insulators of 3d metals it missed by 0.7 eV on average."}, "notes": ["Whether the gap is direct is judged in the zone of the magnetic cell, which is twice as large as the crystal's primitive cell and folds its bands.", "Spin–orbit coupling, which is left out, may change this gap.", "An atomic sphere holds only a third to three quarters of a 4d or 5d ion's spin.", "The remaining notes are on the crystal's structure and ground state.", "The magnetic orders were compared without spin–orbit coupling, which is strong on Os, and can change which is lowest.", "r²SCAN+rVV10 can choose the wrong magnetic order, or give one to a crystal that really has none."], "caution": "The crystal's structure or ground state is in some doubt; see the notes after the results.", "values": {"band_gap_eV": 1.68, "gap_type": "direct", "least_direct_gap_eV": 1.68, "band_gap_with_spin_orbit_eV": null, "sizes_of_the_largest_moments_within_atomic_spheres_μB": {"Os": 0.32, "O": 0.26}}, "structure": {"cell": {"a": 6.994, "c": 9.43}, "sites": [["Rb", "4b", 0, 0.5, 0], ["Os", "2a", 0, 0, 0.235], ["O", "2a", 0, 0, 0.0522], ["Cl", "2a", 0, 0, 0.4922], ["Cl", "8c", 0.2385, 0.2385, 0.2512]], "relaxed_in": "r²SCAN+rVV10", "starting_structure": "a calculated one from the Alexandria database"}, "ground_state": {"method": "r²SCAN+rVV10", "program": "dft", "energy_above_hull_meV_per_atom": 40, "band_gap_eV": 0.36, "band_gap_with_spin_orbit_eV": 0.39, "magnetic_order": "antiferromagnetic"}, "notes_on_the_results": {"notes": ["HSE06 with spin–orbit coupling isn't set up here for magnets. The change that the coupling makes in r²SCAN+rVV10 would leave a gap of 1.71 eV, but what it does to this partly filled shell there needn't hold in HSE06.", "The remaining notes are on the crystal's structure and ground state.", "The pattern of the opposed spins is in doubt, since the order that was lowest in rougher runs seems to lack a change of structure by which the ground state gained.", "In its magnetic order, a distortion strains the crystal by up to 2.6% and shifts atoms by up to 0.07 Å, which is averaged out in the structure that is given."]}, "run_times": {"this_property": ["HSE06 single point with band energies (18 atoms, 16 k-points, bands at 4 k-points, spin-polarised): 79 s on 16 vCPUs (Intel Xeon)."]}}